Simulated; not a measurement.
{"step": "MoF* + H* → Mo* + HF*", "face": "Mo(111)", "about": "Part of a network of reactions for the thermal atomic layer deposition of Mo on itself. The slab was cut from the crystal at rev-vdW-DF2's lattice (a = 3.149 Å), and is 9.7 Å thick, with its lowest 50% of atoms held. In rev-vdW-DF2 its surface energy is 8% above that of the lowest face that was tried, (110). In rev-vdW-DF2's tests of this slab with Cl, CO and an adatom, a finer k-mesh than the energies' moved an energy of adsorption by up to 0.03 eV (1.5%), a wider cell (where the site was the same) by 0.010 eV (0.6%), and more held layers by 0.06 eV (3.7%), where the percentages are of those energies' mean size.", "method": "Plane-wave PAW DFT in our DFT code. rev-vdW-DF2 made the structures and vibrations, from starts that learned potentials proposed, and r²SCAN+rVV10, optB88-vdW and RPBE are single points on those structures. optB88-vdW is close kin to rev-vdW-DF2, so their agreement shows little, and RPBE has no dispersion, so it binds large fragments too weakly. A star marks what is adsorbed. Each fragment is alone in its cell on a clean face, where a film that grows is crowded and rough. Energies are electronic, with no zero-point energy unless they say so. The slab is Mo84, with its lowest 42 atoms held, in a cell of 1.20 nm² by 25 Å, with a dipole correction. Its k-mesh is 2×2 shifted for structures and 3×3 shifted for energies, which are extrapolated from a Gaussian smearing of 0.2 eV. Each energy had a search for lower electronic states. rev-vdW-DF2's also tested for a magnet, and the other methods have spin only where it found one. Wavenumbers are with the slab held still, so by the reduced mass the stretch of a bond to one of its atoms is too low, by up to about half where that atom is much the lighter. Reactants and products are each at their lowest found, and apart, from runs that aren't among those timed here. Atoms count as bonded within 1.22 times the sum of their covalent radii plus 0.1 Å, and hollows of different stacking aren't told apart.", "search": "The learned potential PET-MAD began 18 scans and 40 guesses with the bonds half made, and refined the lowest, which it also tried at 24 other places. Another learned potential climbed from 32 copies of the lowest tops. DFT tried 2 of the lowest paths, and a lower one may exist. Moves between sites and conformers are taken to be faster than the step. One calculator jumped between all these structures, which is the likely cause of any warning on its trajectory's energy.", "known_errors": ["Against 15 barriers of small molecules on Ru, Rh, Ir and NiAl, derived from measurements (three are those of functionals that match molecular beams, one of them RPBE), the mean absolute error was 0.41 eV (46% of the mean size) in rev-vdW-DF2, 0.50 (55%) in r²SCAN+rVV10, 0.35 (39%) in optB88-vdW and 0.16 (18%) in RPBE. On average rev-vdW-DF2 put the 7 from the gas 0.56 eV (77%) too low, the 5 splittings on the surface 0.29 eV (31%) too low and the 3 recombinations 0.28 eV (22%) too high. In rev-vdW-DF2, 29 differences between them of over 0.2 eV (0.87 on average) were 58% off, and 86% had the right sign. So rev-vdW-DF2 missed our pass mark (0.2 eV and 25%, with differences under 50% off and 85% right in sign). RPBE met it. Trends between faces are barely tested. No measured case had a halogen, a precursor or a large ligand, or was on Mo or a silicide.", "In all 26 whole reactions that were checked against tabulated enthalpies (of metal halides, carbonyls and RuO₄), all four methods put the way from the gaseous precursor to the film too far uphill, by a mean 1.6 to 1.9 eV a molecule (47% to 57% of the mean size). Their spread doesn't show this error, and how it's shared among the steps is unknown.", "A random 162 steps were searched again on PET-MAD alone, about three times as hard and from another seed. In rev-vdW-DF2 its top was over 0.1 eV lower (about 14% of a typical barrier) in 24, and that much higher in 11. Only 10 of the lower ones were converged saddles that lead to the products, and those were at most 0.5 eV lower.", "As a test of the program alone, VASP made r²SCAN+rVV10 single points on the same structures for 1099 steps of smaller fragments without spin. Its barriers differed from our DFT code's by a mean 0.004 eV (0.6% of their mean size), and by at most 0.03."], "outcome": "The top is a saddle that was converged on DFT's forces, with a negative curvature along its mode. DFT relaxations from its two sides gave the structures before and after it. Those could stop at 0.05 eV/Å, so either may be a shelf and no true minimum. It's the highest point of a path of several stages, not all of which DFT followed.", "top_above_the_reactants_eV": {"rev-vdW-DF2": 1.97, "r²SCAN+rVV10": 2.19, "optB88-vdW": 2.02, "RPBE": 1.87, "range": "0.32 eV, 16% of their mean size (0.22 eV without RPBE)"}, "reaction_energy_eV": {"rev-vdW-DF2": 1.81, "r²SCAN+rVV10": 2.02, "optB88-vdW": 1.87, "RPBE": 1.75, "range": "0.27 eV, 14% of their mean size (0.21 eV without RPBE)", "signs": "agree"}, "rates": {"about": "By transition-state theory, at kT/h over the highest in free energy of the top and the two sides, with no tunnelling, diffusion or count of equivalent paths. Where two fragments meet, a constant is per site, and is to be multiplied by both coverages. The adsorbate's atoms vibrate harmonically on a rigid slab, with imaginary modes and those under 50 cm⁻¹ raised to that, which understates the entropy of what is loosely bound.", "°C": [200, 300, 400], "forward": {"rev-vdW-DF2_zero_point_change_to_the_top_eV": 0.04, "rev-vdW-DF2_prefactor_over_the_top_at_300_°C_per_s": "1.9e+13", "log10_rate_constant_per_s": {"rev-vdW-DF2": [-8.2, -4.4, -1.7], "r²SCAN+rVV10": [-10.6, -6.4, -3.4], "optB88-vdW": [-8.8, -4.9, -2.1], "RPBE": [-7.2, -3.5, -1.0], "range": [3.4, 2.9, 2.4], "range_without_RPBE": [2.4, 2.0, 1.7]}}, "backward": {"rev-vdW-DF2_zero_point_change_to_the_top_eV": 0.0, "rev-vdW-DF2_prefactor_over_the_top_at_300_°C_per_s": "2.8e+12", "log10_rate_constant_per_s": {"rev-vdW-DF2": [10.8, 11.1, 11.3], "r²SCAN+rVV10": [10.6, 11.0, 11.2], "optB88-vdW": [10.8, 11.1, 11.3], "RPBE": [11.2, 11.4, 11.6], "range": [0.6, 0.4, 0.4], "range_without_RPBE": [0.2, 0.1, 0.1]}}}, "in_rev-vdW-DF2": {"apart": {"MoF*": "Mo to 7 Mo; F to 1 Mo", "H*": "H to 2 Mo", "Mo*": "Mo to 7 Mo", "HF*": "F to 1 Mo"}, "along_the_path": {"before": {"eV_against_the_top_on_the_structures_mesh": -0.12, "parting_Mo1–F2_Å": 2.39, "forming_F2–H3_Å": 0.99, "bonded": "Mo to 7 Mo"}, "top": {"eV_against_the_top_on_the_structures_mesh": 0.0, "parting_Mo1–F2_Å": 2.94, "forming_F2–H3_Å": 0.98, "bonded": "Mo to 7 Mo"}, "after": {"eV_against_the_top_on_the_structures_mesh": -0.1, "parting_Mo1–F2_Å": 3.85, "forming_F2–H3_Å": 0.99, "bonded": "Mo to 7 Mo; F to 1 Mo"}}, "at_the_top": {"bonds_to_the_slab_Å": {"Mo1–Mo(s)": [2.41, 2.65, 2.66, 2.7, 3.01, 3.04, 3.04]}, "own_bonds_Å": {"F2–H3": 0.98}, "bader_charge_e": -0.26, "bader_charges_e": {"Mo1": -0.08, "F2": -0.76, "H3": 0.58}, "work_function_eV": {"clean": 4.27, "with_it": 4.41}, "d_band_centre_of_the_bonded_atoms_when_clean_eV": -0.17, "largest_move_of_a_slab_atom_Å": 0.12, "wavenumbers_cm-1": "54i 84 110 115 120 204 408 563 2846", "structure_Å": "Mo1 0.00 0.00 0.85; F2 -0.56 -2.42 2.43; H3 0.08 -2.78 1.78; Mo(s) -0.01 -0.01 -1.56; Mo(s) 0.84 -2.47 -0.69; Mo(s) 1.70 1.96 -0.69; Mo(s) -2.57 0.48 -0.69; Mo(s) 2.49 -0.49 0.06; Mo(s) -1.72 -1.93 0.07; Mo(s) -0.84 2.39 0.06"}}, "run_times": ["a search for a fragment's poses with the learned potential PET-MAD (86 atoms): 208 s on 16 vCPUs (Intel Xeon).", "a search for a step's saddles with the learned potential PET-MAD (87 atoms): 2,438 s on 16 vCPUs (Intel Xeon).", "rev-vdW-DF2 search for a saddle and its ends in our DFT code, with the learned potential PET-MAD choosing the steps (87 atoms): 4,617 s on 16 vCPUs (Intel Xeon).", "rev-vdW-DF2 relaxation of a slab in our DFT code (84 atoms): 71 s on 16 vCPUs (Intel Xeon).", "rev-vdW-DF2 single point on a slab in our DFT code, with a search for lower electronic states, 3 runs (84 to 87 atoms): 55 to 929 s each on 16 vCPUs (AMD EPYC, Intel Xeon).", "r²SCAN+rVV10 single point on a slab in our DFT code, with a search for lower electronic states, 2 runs (84 to 87 atoms): 183 to 438 s each on 16 vCPUs (AMD EPYC, Intel Xeon).", "optB88-vdW single point on a slab in our DFT code, with a search for lower electronic states, 2 runs (84 to 87 atoms): 81 to 199 s each on 16 vCPUs (Intel Xeon).", "RPBE single point on a slab in our DFT code, with a search for lower electronic states, 2 runs (84 to 87 atoms): 63 to 168 s each on 16 vCPUs (AMD EPYC, Intel Xeon).", "searches for saddles and their ends with a learned potential, and not DFT (87 atoms): 23 s on one shared H100.", "rev-vdW-DF2 force constants of an adsorbate by finite differences in our DFT code (87 atoms): 360 s on 16 vCPUs (AMD EPYC)."]}